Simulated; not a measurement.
{"formula": "SrEuH2Br2", "space_group": "P4mm", "property": "magnetic ground state among collinear orders", "method": {"name": "r²SCAN", "program": "dft", "known_error": "On compounds whose moments are Eu's in our tests, it told rightly whether a magnet has a net moment or is an antiferromagnet in 40 of 65, gave a net moment to 25 of the 51 antiferromagnets, and gave moments to all 6 that have no magnetic order. Its competing phases and elements may have used any of our builds. Put on one zero, their energies agreed within 0.13 meV per atom in nine of ten, but about one magnetic run in fifty ended in another state."}, "notes": ["The moments are spins alone, and a site's is that within a sphere whose radius is about 0.4 of its atom's shortest bond.", "r²SCAN can make the volume of a compound of divalent Eu 5% too small.", "r²SCAN puts europium's filled 4f states too high, so the real gap may be much wider than r²SCAN's."], "caution": "Some of these results are doubtful; see the notes after them.", "structure": {"cell": {"a": 4.18, "c": 7.31}, "sites": [["Sr", "1a", 0, 0, 0], ["Eu", "1b", 0.5, 0.5, 0.3721], ["H", "2c", 0.5, 0, 0.1894], ["Br", "1a", 0, 0, 0.5305], ["Br", "1b", 0.5, 0.5, 0.8368]], "relaxed_in": "r²SCAN", "starting_structure": "a calculated one from the Open Quantum Materials Database"}, "values": {"magnetic_order": "ferromagnetic", "kind_of_order_is_decided_in_this_method": false, "net_moment_μB_per_formula_unit": 7.0, "magnetisation_T": 0.64, "site_moments_μB": {"Eu": 6.74}, "list_of_orders": [{"order": "parallel spins", "energy_meV_per_magnetic_atom": 0}, {"order": "spins opposed in none of the Eu–Eu pairs at 4.18 Å, none at 5.91 Å and all at 7.31 Å", "energy_meV_per_magnetic_atom": 0.6}, {"order": "spins opposed in all of the Eu–Eu pairs at 4.18 Å, none at 5.91 Å and none at 7.31 Å", "energy_meV_per_magnetic_atom": 0.8}, {"order": "spins opposed in half of the Eu–Eu pairs at 4.18 Å, all at 5.91 Å and none at 7.31 Å", "energy_meV_per_magnetic_atom": 1.0}]}, "ground_state": {"method": "r²SCAN", "program": "dft", "energy_above_hull_meV_per_atom": 2}, "notes_on_the_results": {"notes": ["By their coarse meshes of k-points, the list's energies can be several meV off.", "The magnetic order is undecided, since the lowest states are too close to rank with confidence. One of them has opposed spins and no net moment, and the values are for another. The pairs that Br bridges at over 140° are Eu–Br–Eu at 7.31 Å (180°).", "This is the lowest state found from seven collinear starts. The list's distances and energies, per Eu, are from rougher runs with fewer k-points, on the structure relaxed from parallel spins. With the full k-points, and relaxed only where that promised a gain, the best other state lies 0.6 meV per Eu higher. The gap depends on the order: in r²SCAN and on the same k-points, another state, with opposed spins and no net moment, has a gap that is 0.08 eV wider. The list leaves out further states, from +1.0 up."]}}